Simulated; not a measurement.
{"formula": "ZrS3", "space_group": "P2_1/m", "property": "relaxed structure and ground state", "method": {"name": "r²SCAN-L", "program": "VASP 6.6.1", "in_general": "The crystal is relaxed with density functional theory in VASP, a plane-wave PAW code, using r²SCAN-L, a meta-GGA functional that takes the density's Laplacian in place of the orbitals' kinetic energy, with spin. DFT starts from a learned potential's guess (PET-MAD or PET-OMat) where that lies near the starting structure, and from the starting structure too where the guess goes far. A few collinear magnetic orders are tried wherever a moment survives, and the relaxation keeps the starting symmetry unless such an order lowers it. All this is at 0 K, for perfectly ordered crystals, without zero-point energy, spin–orbit coupling, a Hubbard U or long-range dispersion forces. VASP gives the energies, forces and stresses, and our own optimiser moves the atoms and the cell, with the stress corrected for the finite cutoff. With moments it converges badly in VASP at these settings. In our tests on 16 small magnets a tenth of its runs failed, and only four crystals had a result after four or more hours on 16 CPUs. Four elements that it doesn't take here converged in it to energies that seem too low by over 0.1 eV per atom, and a compound could do the same.", "caveats": ["In our tests this functional took one or more elements, which it isn't run on, to energies that seem too low by over 0.1 eV per atom. A compound could do the same."]}, "values": {"volume_Å3_per_atom": 21.55, "density_g_per_cm3": 3.61, "formation_energy_eV_per_atom": -1.38, "band_gap_eV": 1.41, "least_direct_gap_eV": 1.45, "magnetic_order": "none"}, "structure": {"cell": {"a": 5.181, "b": 3.644, "c": 9.21, "beta": 97.55}, "sites": [["Zr", "2e", 0.2146, 0.25, 0.3487], ["S", "2e", 0.0263, 0.25, 0.8228], ["S", "2e", 0.6265, 0.25, 0.8237], ["S", "2e", 0.7375, 0.25, 0.447]], "relaxed_in": "r²SCAN-L", "starting_structure": "a calculated one from the Materials Project", "before_relaxation": {"space_group": "P2_1/m", "cell": {"a": 5.178, "b": 3.652, "c": 9.198, "beta": 97.42}, "sites": [["Zr", "2e", 0.2152, 0.25, 0.3482], ["S", "2e", 0.0234, 0.25, 0.8238], ["S", "2e", 0.6257, 0.25, 0.8241], ["S", "2e", 0.7379, 0.25, 0.4472]]}}, "notes_on_the_results": {"notes": ["Relaxed ZrS₃: space group P2_1/m, 8 atoms in the primitive cell, 21.55 Å³ per atom, 3.61 g/cm³", "Neighbours: Zr has 8 S (2 at 2.61, 4 at 2.62 and 2 at 2.74 Å). S1 has 1 S at 2.07 Å and 2 Zr at 2.62 Å. S2 has 1 S at 2.07 Å and 2 Zr at 2.62 Å. S3 has 4 Zr (2 at 2.61 and 2 at 2.74 Å). The shortest Zr–Zr distance is 3.64 Å.", "The strongest bonds, judged by their lengths, form layers, and the shortest contact between those is S–S at 3.78 Å.", "Formation energy: −1.380 eV per atom, from hcp Zr (space group P6_3/mmc) and orthorhombic S₈ (space group Fddd).", "Magnetism: no moments survive from a start with parallel spins.", "Band gap (r²SCAN-L): 1.41 eV, indirect, from a point near k = (0.2, 0, 0) to the zone-boundary point k = (0, 0, 0.5). The least direct gap is 1.45 eV, at the zone-boundary point k = (0, 0, 0.5). Here k is in the reciprocal axes of the conventional cell."]}, "run_times": {"this_calculation": ["VASP, r²SCAN-L single point (8 atoms, 32 k-points, spin-polarised, light settings): 1.9 min on 4 vCPUs (AMD EPYC).", "The learned potential PET-OMat, finite-difference Hessian to precondition DFT's relaxation, 2 runs (8 atoms): 8 to 10 s each on 4 vCPUs (AMD EPYC).", "VASP, r²SCAN-L relaxation, 2 runs (8 atoms): 98 s (32 k-points, 4 steps) and 2.3 min (120 k-points, 3 steps) on 16 vCPUs (Intel Xeon).", "VASP, r²SCAN-L single point with band energies (8 atoms, 60 k-points, bands at 182 k-points): 2.3 min on 16 vCPUs (Intel Xeon).", "Together these used 1.8 vCPU-hours."]}}